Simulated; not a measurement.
{"formula": "Rb3Y3NpSe8", "space_group": "R-3m", "property": "effective masses", "method": {"name": "r²SCAN+rVV10 without spin–orbit coupling or phonons, as the bare bands' conductivity masses, averaged over each edge's carriers at 300 K", "program": "The DFT code and BoltzTraP2 26.3.1"}, "notes": ["A carrier's mass is the harmonic mean over directions.", "The distance to the next band is the least at one k-point, among the states within 0.1 eV of the edge.", "The masses are averaged over magnetic domains.", "The moments are held in their order, which a real crystal may have lost at 300 K. Another order, even of nearly the same energy, can halve or double a heavy mass.", "Values are capped at 50 mₑ. A heavier mass is only rough, and the interpolation's noise can make it far too light.", "In reality an actinide's 5f bands are much changed by spin–orbit coupling and by correlation, which are left out, so the figures for any edge that is made of them are only a rough guide.", "The remaining notes are on the crystal's structure and ground state.", "A partly filled 5f shell has several states in r²SCAN, and a calculation can end in one that is up to 0.1 eV per atom above the lowest, with another gap and another ranking of the magnetic orders.", "The ground state's moments on neptunium are the spins alone, without the orbital moments that spin–orbit coupling brings. The real moments on neptunium, and their order, may be quite different, or they may vanish.", "r²SCAN puts the filled 5f levels of neptunium too high and the empty ones too low, so the real gap may be much wider than r²SCAN's.", "With spin–orbit coupling a gap in r²SCAN+rVV10 is usually too narrow, so it needn't be nearer the real one than the gap without.", "r²SCAN+rVV10 can choose the wrong magnetic order, or give one to a crystal that really has none."], "caution": "Some of these results are doubtful; see the notes after them.", "structure": {"cell": {"a": 8.327, "c": 24.018}, "sites": [["Rb", "9d", 0.5, 0, 0.5], ["Y", "9e", 0.5, 0, 0], ["Np", "3a", 0, 0, 0], ["Se", "6c", 0, 0, 0.2679], ["Se", "18h", 0.1651, 0.8349, 0.0648]], "relaxed_in": "r²SCAN+rVV10", "starting_structure": "a calculated one from the Alexandria database"}, "values": {"electron_mass_mₑ": 4.2, "electron_masses_by_direction_mₑ": {"in the ab plane": 2.8, "along c": "over 50"}, "electron_density_of_states_mass_mₑ": 6.1, "effective_density_of_conduction_states_at_300_K_per_cm3": 3.8e+20, "distance_to_the_next_conduction_band_of_its_spin_eV": 0.05, "hole_mass_mₑ": 5.6, "hole_masses_by_direction_mₑ": {"in the ab plane": 3.9, "along c": 34}, "hole_density_of_states_mass_mₑ": 4.5, "effective_density_of_valence_states_at_300_K_per_cm3": 2.4e+20, "distance_to_the_next_valence_band_of_its_spin_eV": 0.02}, "ground_state": {"method": "r²SCAN+rVV10", "program": "dft", "energy_above_hull_meV_per_atom": 9, "magnetic_order": "antiferromagnetic"}, "notes_on_the_results": {"notes": ["Electrons: 2.80 mₑ in the ab plane and 740 along c, with a harmonic mean of 4.19. Their density-of-states mass, with all bands and valleys, is 6.14 mₑ. At the edge's own wavevector, the next band of its spin lies 0.09 eV higher. Among the states within 0.1 eV of the edge, that vertical distance falls to about 0.05 eV.", "The magnetic cell is twice as large as the crystal's primitive cell. That folds the bands, so the next band can be the same one, brought from another wavevector.", "The remaining notes are on the crystal's structure and ground state.", "The ground state's band edges weren't searched for again with spin–orbit coupling, so its gap with that may be too wide."], "on_the_method": {"known_error": "We have no test on magnets or on bands as narrow as its electrons' and holes', whose masses depend strongly on the functional, and whose real carriers often hop as small polarons."}}, "run_times": {"this_property": ["r²SCAN+rVV10 single point with band energies, 5 runs (30 atoms, 48 k-points, spin-polarised): from 2.9 min (bands at 22 k-points) to 23 min (bands at 259 k-points) on 16 vCPUs (Intel Xeon), summing to 72 min.", "BoltzTraP2, band interpolation and Boltzmann transport (30 atoms, 24 bands, 407 irreducible k-points): 7 s on 4 vCPUs (AMD EPYC).", "Together these used 19 vCPU-hours."]}}